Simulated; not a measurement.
{"formula": "CuZn2AlSe4", "space_group": "I-42m", "property": "point defect", "of": {"defect": "Li on Zn's site"}, "method": {"name": "HSE06 supercell at one k-point, with the atoms held where r²SCAN left them after a search in PBEsol, and corrected for its size", "program": "VASP 6.6.1, with our DFT code for the band gap and the permittivities, and pydefect 0.10.1 for the correction", "known_error": "Only two deep acceptors' levels were checked, which were 0.06 and 0.13 eV deeper than measured."}, "notes": ["Charges from +1 to −1 were calculated, in a supercell of 48 atoms whose images lie 10.5 Å apart. There, at one mean-value k-point, away from Γ, VASP relaxed six defect structures with PBEsol, and then, with r²SCAN, the best at each charge that the defect held. A relaxation stops, often at its first step in the second functional, once it is predicted to gain under 4 meV more in the first or 8 meV in the second, and that gain is counted. One that runs out of steps may have up to 50 meV left. The size correction (after Kumagai and Oba) uses a static permittivity of 9.3.", "Only the nearest neighbours are listed, so longer bonds may be left out.", "The remaining notes are on the crystal's structure and ground state.", "r²SCAN puts Cu's and Ag's filled d levels too high, so such a compound's gap is typically 0.6 to 1.1 eV too narrow, and can close."], "caution": "Some of these results are doubtful; see the notes after them.", "structure": {"cell": {"a": 5.633, "c": 11.182}, "sites": [["Cu", "2a", 0, 0, 0], ["Zn", "4d", 0, 0.5, 0.25], ["Al", "2b", 0, 0, 0.5], ["Se", "8i", 0.2485, 0.2485, 0.3781]], "relaxed_in": "r²SCAN", "starting_structure": "a calculated one, made by putting other elements into a structure from the Materials Project or the Crystallography Open Database and relaxing it with the learned potential PET-OMat"}, "values": {"host_band_gap_eV": 2.24, "stable_charges": [0, -1], "transition_levels": [{"charges": "0/-1", "above_valence_band_eV": null, "below_conduction_band_eV": null}]}, "ground_state": {"method": "r²SCAN", "program": "our DFT code", "energy_above_hull_meV_per_atom": 0, "magnetic_order": "none"}, "notes_on_the_results": {"notes": ["VASP then ran HSE06 on two of the defect's structures and on the perfect cell, with the atoms held. Those are the states that were stable in r²SCAN or might become so, and the hybrid hasn't tested any other charge. The valence-band top is the perfect cell's highest level, moved by r²SCAN's step from its k-point to the true top, and the gap of 2.2 eV is HSE06's by our DFT code.", "A carrier is widely spread in the hybrid. In so small a cell its exchange with itself and the size correction then make its level too deep, so that isn't settled. In our tests such acceptors came out 0.15 to 0.35 eV deeper than measured.", "As the Fermi level rises through the gap, the defect's charge goes from 0 to −1. (0/−1) isn't settled, and came out 0.19 eV above the valence-band top and 2.05 eV below the conduction-band bottom. No positive state was found to be stable in the gap.", "Counting from the valence-band top, the study from r²SCAN's energies, in the same gap, has (0/−1) shallow, about 0.11 eV from the valence-band top by a hydrogen-like model.", "At a charge of −1, it has 4 Se at 2.47 Å, where Zn had 4 Se at 2.45 Å. At a charge of 0, with one unpaired electron and 49% of the atoms' spin on five Cu and three Se, it has 4 Se at 2.48 Å, where Zn had 4 Se at 2.45 Å.", "At a charge of 0 a carrier has a wide orbital, which in so small a cell gains up to 0.12 eV too much by exchange with itself, so it may be bound that much less."]}, "run_times": {"this_property": ["Our DFT code, r²SCAN single point (8 atoms, 75 k-points): 11 s on 4 vCPUs (AMD EPYC).", "Our DFT code, HSE06 single point (8 atoms, 75 k-points): 30 s on 16 vCPUs (AMD EPYC).", "Our DFT code, r²SCAN single point with band energies (8 atoms, 5×5×5 k-mesh, bands at 4 k-points): 12 s on 4 vCPUs (AMD EPYC).", "Our DFT code, r²SCAN DFPT Γ-point phonons, permittivity and Born charges with their ground state (8 atoms, 147 k-points, further k-points of its own for the field's response): 46 s on 16 vCPUs (AMD EPYC).", "pydefect, finite-size charge corrections, 6 runs: 2 s each on 4 vCPUs (AMD EPYC), summing to 12 s.", "Its runs, timed or not, include those on the perfect crystal, and the semilocal search for the defect's structures."]}}